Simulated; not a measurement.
{"step": "Cu(vtms)* → Cu* + vtms*", "abbreviations": {"vtms": "vinyltrimethylsilane, SiC5H12"}, "face": "θ-CuAl₂(001)", "about": "Part of a network of reactions for the thermal atomic layer deposition of CuAl2 on itself. The slab was cut from the crystal at rev-vdW-DF2's lattice (a = 6.044, c = 4.870 Å), and is 7.1 Å thick, with its lowest 55% of atoms held and Al outermost. In rev-vdW-DF2 it had the lowest surface energy of 29 endings of 9 low-index faces that aren't polar, each in its smallest cell, at chemical potentials midway between those of the film's equilibria with its two neighbouring solids. In rev-vdW-DF2's tests of this slab with Cl, CO and an adatom, a finer k-mesh than the energies' moved an energy of adsorption by up to 0.07 eV (5.8%), a wider cell (where the site was the same) by 0.02 eV (1.8%), and more held layers by 0.10 eV (8.0%), where the percentages are of those energies' mean size. The film is taken to be this form of the crystal, though it may grow in another, or be amorphous.", "method": "Plane-wave PAW DFT in our DFT code. rev-vdW-DF2 made the structures and vibrations, from starts that learned potentials proposed, and r²SCAN+rVV10, optB88-vdW and RPBE are single points on those structures. optB88-vdW is close kin to rev-vdW-DF2, so their agreement shows little, and RPBE has no dispersion, so it binds large fragments too weakly. A star marks what is adsorbed. Each fragment is alone in its cell on a clean face, where a film that grows is crowded and rough. Energies are electronic, with no zero-point energy unless they say so. The slab is Al64Cu24, with its lowest 48 atoms held, in a cell of 1.46 nm² by 27.5 Å, with a dipole correction. Its k-mesh is 3×3 for structures and 3×3 for energies, which are extrapolated from a Gaussian smearing of 0.2 eV. Each energy had a search for lower electronic states. rev-vdW-DF2's also tested for a magnet, and the other methods have spin only where it found one. Wavenumbers are with the slab held still, so by the reduced mass the stretch of a bond to one of its atoms is too low, by up to about half where that atom is much the lighter. Reactants and products are each at their lowest found, and apart, from runs that aren't among those timed here. For a metal complex that any cycle doses, a whole silane, H2, O2, O3 and N2O, that is only among the forms in which it lands from the gas. Atoms count as bonded within 1.22 times the sum of their covalent radii plus 0.1 Å, and hollows of different stacking aren't told apart.", "search": "The learned potential PET-MAD began 32 scans, and refined the lowest, which it also tried at 24 other places. Another learned potential climbed from 32 copies of the lowest tops. DFT tried 3 of the lowest paths, and a lower one may exist. Moves between sites and conformers are taken to be faster than the step. One calculator jumped between all these structures, which is the likely cause of any warning on its trajectory's energy.", "known_errors": ["Against 15 barriers of small molecules on Ru, Rh, Ir and NiAl, derived from measurements (three are those of functionals that match molecular beams, one of them RPBE), the mean absolute error was 0.41 eV (46% of the mean size) in rev-vdW-DF2, 0.50 (55%) in r²SCAN+rVV10, 0.35 (39%) in optB88-vdW and 0.16 (18%) in RPBE. On average rev-vdW-DF2 put the 7 from the gas 0.56 eV (77%) too low, the 5 splittings on the surface 0.29 eV (31%) too low and the 3 recombinations 0.28 eV (22%) too high. In rev-vdW-DF2, 29 differences between them of over 0.2 eV (0.87 on average) were 58% off, and 86% had the right sign. So rev-vdW-DF2 missed our pass mark (0.2 eV and 25%, with differences under 50% off and 85% right in sign). RPBE met it. Trends between faces are barely tested. No measured case had a halogen, a precursor or a large ligand, or was on Mo or a silicide.", "In all 26 whole reactions that were checked against tabulated enthalpies (of metal halides, carbonyls and RuO₄), all four methods put the way from the gaseous precursor to the film too far uphill, by a mean 1.6 to 1.9 eV a molecule (47% to 57% of the mean size). Their spread doesn't show this error, and how it's shared among the steps is unknown.", "A random 162 steps were searched again on PET-MAD alone, about three times as hard and from another seed. In rev-vdW-DF2 its top was over 0.1 eV lower (about 14% of a typical barrier) in 24, and that much higher in 11. Only 10 of the lower ones were converged saddles that lead to the products, and those were at most 0.5 eV lower.", "As a test of the program alone, VASP made r²SCAN+rVV10 single points on the same structures for 1099 steps of smaller fragments without spin. Its barriers differed from our DFT code's by a mean 0.004 eV (0.6% of their mean size), and by at most 0.03."], "outcome": "The top is a saddle that was converged on DFT's forces, with a negative curvature along its mode. DFT relaxations from its two sides gave the structures before and after it. Those could stop at 0.05 eV/Å, so either may be a shelf and no true minimum.", "top_above_the_reactants_eV": {"rev-vdW-DF2": 0.31, "r²SCAN+rVV10": 0.39, "optB88-vdW": 0.18, "RPBE": 0.56, "range": "0.38 eV, 106% of their mean size (0.21 eV without RPBE)"}, "reaction_energy_eV": {"rev-vdW-DF2": -0.2, "r²SCAN+rVV10": -0.37, "optB88-vdW": -0.3, "RPBE": -0.02, "range": "0.35 eV, 157% of their mean size (0.17 eV without RPBE)", "signs": "too near zero to tell"}, "rates": {"about": "By transition-state theory, at kT/h over the highest in free energy of the top and the two sides, with no tunnelling, diffusion or count of equivalent paths. Where two fragments meet, a constant is per site, and is to be multiplied by both coverages. The adsorbate's atoms vibrate harmonically on a rigid slab, with imaginary modes and those under 50 cm⁻¹ raised to that, which understates the entropy of what is loosely bound.", "°C": [200, 300, 400], "forward": {"rev-vdW-DF2_zero_point_change_to_the_top_eV": -0.04, "rev-vdW-DF2_prefactor_over_the_top_at_300_°C_per_s": "3.5e+11", "log10_rate_constant_per_s": {"rev-vdW-DF2": [8.6, 9.1, 9.5], "r²SCAN+rVV10": [7.8, 8.5, 8.9], "optB88-vdW": [10.0, 10.3, 10.5], "RPBE": [6.0, 6.9, 7.6], "range": [4.0, 3.4, 2.9], "range_without_RPBE": [2.2, 1.8, 1.6]}}, "backward": {"rev-vdW-DF2_zero_point_change_to_the_top_eV": -0.02, "rev-vdW-DF2_prefactor_over_the_top_at_300_°C_per_s": "2.0e+12", "log10_rate_constant_per_s": {"rev-vdW-DF2": [7.0, 8.0, 8.6], "r²SCAN+rVV10": [4.4, 5.8, 6.7], "optB88-vdW": [7.3, 8.2, 8.8], "RPBE": [6.2, 7.3, 8.0], "range": [2.9, 2.4, 2.1], "range_without_RPBE": [2.9, 2.4, 2.1]}}}, "in_rev-vdW-DF2": {"apart": {"Cu(vtms)*": "Cu to 4 Al and 1 Cu", "Cu*": "Cu to 4 Al and 2 Cu", "vtms*": "C to 1 Al (×2)"}, "along_the_path": {"before": {"eV_against_the_top_on_the_structures_mesh": -0.04, "parting_Cu1–C5_Å": 2.3, "bonded": "Cu to 4 Al and 2 Cu; C to 1 Al (×2)"}, "top": {"eV_against_the_top_on_the_structures_mesh": 0.0, "parting_Cu1–C5_Å": 2.76, "bonded": "Cu to 4 Al and 2 Cu; C to 1 Al (×2)"}, "after": {"eV_against_the_top_on_the_structures_mesh": -0.3, "parting_Cu1–C5_Å": 4.12, "bonded": "Cu to 6 Al and 2 Cu; C to 1 Al (×2)"}}, "at_the_top": {"bonds_to_the_slab_Å": {"Cu1–Al(s)": [2.34, 2.36, 2.39, 2.54], "Cu1–Cu(s)": [2.54, 2.59], "C2–Al(s)": [2.04], "C5–Al(s)": [2.05]}, "own_bonds_Å": {"C2–C5": 1.54, "C5–Si7": 1.89, "Si7–C8": 1.89, "Si7–C12": 1.89, "Si7–C16": 1.89}, "bader_charge_e": -2.36, "bader_charges_e": {"Cu1": -1.07, "C2": -0.63, "C5": -1.26, "Si7": 2.77, "C8": -0.7, "C12": -0.7, "C16": -0.69}, "work_function_eV": {"clean": 4.06, "with_it": 4.06}, "d_band_centre_of_the_bonded_atoms_when_clean_eV": -3.8, "largest_move_of_a_slab_atom_Å": 0.92, "wavenumbers_cm-1": "37 46 52 90 106 123 144 148 162 167 175 175 201 207 210 251 305 413 481 573 592 658 664 668 683 721 744 818 825 834 871 940 1005 1042 1191 1229 1231 1239 1364 1393 1397 1398 1408 1412 1416 2834 2881 2918 2921 2928 2934 2987 2987 2998 3002 3007 3012", "structure_Å": "Cu1 0.00 0.00 0.29; C2 -3.13 0.64 2.25; H3 -3.74 1.47 2.66; H4 -3.34 -0.24 2.88; C5 -1.63 1.00 2.28; H6 -1.03 0.06 2.37; Si7 -1.07 2.07 3.73; C8 0.80 2.29 3.65; H9 1.31 1.32 3.63; H10 1.17 2.85 4.52; H11 1.10 2.85 2.75; C12 -1.90 3.77 3.70; H13 -3.00 3.69 3.64; H14 -1.66 4.32 4.62; H15 -1.56 4.38 2.85; C16 -1.53 1.21 5.34; H17 -2.62 1.07 5.42; H18 -1.20 1.79 6.21; H19 -1.06 0.21 5.40; Al(s) -0.03 0.12 -2.25; Cu(s) -2.04 -0.87 -0.96; Cu(s) 0.90 2.13 -0.87; Al(s) -1.32 1.98 0.51; Al(s) -0.26 -2.32 0.33; Al(s) 2.35 0.27 0.32; Al(s) -3.95 0.22 0.43"}}, "notes": ["vtms* is taken as it lands from the gas, with no full bond from its Si to the slab. A form with one may be much lower, and may be the one in which it lands on another face."], "doubts": ["Some of these results are doubtful; see the notes after them."], "notes_on_the_results": {"doubts": ["Cu* moves distant atoms of the slab by up to 0.63 Å, so its energy may include a change of the face itself.", "On a rigid slab the saddle has no imaginary mode, so its lowest one is left out of the rates.", "The top moves an atom of the slab by 0.92 Å, so it doesn't simply lie on the face as that was cut."]}, "run_times": ["a search for a fragment's poses with the learned potential PET-MAD (107 atoms): 1,097 s on 16 vCPUs (AMD EPYC).", "a search for a step's saddles with the learned potential PET-MAD (107 atoms): 1,433 s on 16 vCPUs (AMD EPYC).", "rev-vdW-DF2 search for a saddle and its ends in our DFT code, with the learned potential PET-MAD choosing the steps, 2 runs (107 atoms): 558 to 1,941 s each on 32 vCPUs (Intel Xeon).", "rev-vdW-DF2 relaxation of a slab in our DFT code (88 atoms): 45 s on 16 vCPUs (AMD EPYC).", "rev-vdW-DF2 single point on a slab in our DFT code, with a search for lower electronic states, 3 runs (88 to 107 atoms): 40 to 425 s each on 16 vCPUs (AMD EPYC).", "r²SCAN+rVV10 single point on a slab in our DFT code, with a search for lower electronic states, 2 runs (88 to 107 atoms): 124 to 282 s each on 16 vCPUs (AMD EPYC).", "optB88-vdW single point on a slab in our DFT code, with a search for lower electronic states, 2 runs (88 to 107 atoms): 56 to 74 s each on 16 vCPUs (AMD EPYC).", "RPBE single point on a slab in our DFT code, with a search for lower electronic states, 2 runs (88 to 107 atoms): 32 to 72 s each on 16 vCPUs (AMD EPYC).", "searches for saddles and their ends with a learned potential, and not DFT (107 atoms): 28 s on one shared H100.", "rev-vdW-DF2 force constants of an adsorbate by finite differences in our DFT code, 4 runs (107 atoms): 1,028 to 1,270 s each on 16 vCPUs (AMD EPYC)."]}